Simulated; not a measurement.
{"formula": "SrCuHg2F8", "space_group": "P-1", "property": "magnetic ground state among collinear orders", "method": {"name": "r²SCAN+U (U = 3 eV on Cu)", "program": "dft", "known_error": "It can choose the wrong order, or give one to a crystal that really has none, and on three antiferromagnets of divalent Cu in our tests, r²SCAN with a U made the strongest coupling 1.3 to 1.9 times the measured one. Its competing phases and elements may have used any of our builds. Put on one zero, their energies agreed within 0.13 meV per atom in nine of ten, but about one magnetic run in fifty ended in another state."}, "notes": ["The moments are spins alone, and a site's is that within a sphere whose radius is about 0.4 of its atom's shortest bond.", "A label such as F2 counts that element's sites, in the structure's order.", "The values with spin–orbit coupling rest on a further run, with no atom moved and the spins started along c. All the others leave it out.", "In our tests on five chlorides and bromides, the gap in r²SCAN with a U was up to 1.5 eV too narrow. We have tested no fluoride, whose gap may be several eV too narrow."], "caution": "Some of these results are doubtful; see the notes after them.", "values": {"magnetic_order": "ferromagnetic", "kind_of_order_is_decided_in_this_method": false, "net_moment_μB_per_formula_unit": 1.0, "magnetisation_T": 0.068, "site_moments_μB": {"Cu": 0.79, "F2": 0.05, "F3": 0.05}, "with_spin_orbit": {"sizes_of_spin_moments_μB": {"Cu": 0.78}, "net_spin_moment_μB_per_formula_unit": 1.0}, "without_it_on_the_same_k_points": {"sizes_of_spin_moments_μB": {"Cu": 0.78}, "net_spin_moment_μB_per_formula_unit": 1.0}, "list_of_orders": [{"order": "spins opposed in none of the Cu–Cu pairs at 3.99 Å, all at 5.52 Å and all at 7.84 Å", "energy_meV_per_magnetic_atom": -0.1}, {"order": "spins opposed in none of the Cu–Cu pairs at 3.99 Å, all at 5.52 Å and none at 7.84 Å", "energy_meV_per_magnetic_atom": -0.1}, {"order": "spins opposed in none of the Cu–Cu pairs at 3.99 Å, none at 5.52 Å and all at 7.84 Å", "energy_meV_per_magnetic_atom": 0.0}, {"order": "parallel spins", "energy_meV_per_magnetic_atom": 0}, {"order": "spins opposed in all of the Cu–Cu pairs at 3.99 Å, none at 5.52 Å and all at 7.84 Å", "energy_meV_per_magnetic_atom": 0.2}]}, "structure": {"cell": {"a": 3.995, "b": 5.516, "c": 7.837, "alpha": 85.15, "beta": 88.79, "gamma": 86.13}, "sites": [["Sr", "1a", 0, 0, 0], ["Cu", "1b", 0, 0, 0.5], ["Hg", "2i", 0.4794, 0.4749, 0.2618], ["F", "2i", 0.045, 0.3274, 0.7605], ["F", "2i", 0.0688, 0.1651, 0.2843], ["F", "2i", 0.3908, 0.7706, 0.4819], ["F", "2i", 0.5048, 0.7442, 0.9803]], "relaxed_in": "r²SCAN+U (U = 3 eV on Cu)", "starting_structure": "a calculated one from the Alexandria database"}, "ground_state": {"method": "r²SCAN+U", "program": "dft", "energy_above_hull_meV_per_atom": 40}, "notes_on_the_results": {"notes": ["By their coarse meshes of k-points, the list's energies can be several meV off.", "The lowest orders that were compared lie within 1 meV per magnetic atom of each other, so in this method the crystal would order only below about 10 K, if at all, unless other pairs of spins couple more strongly.", "The magnetic order is undecided, since the lowest states are too close to rank with confidence. One of them has opposed spins and no net moment, and the values are for another.", "No state is clearly lower than this one, of those found from nine collinear starts. The list's distances and energies, per Cu, are from rougher runs with fewer k-points, on the structure relaxed from parallel spins. With the full k-points, and relaxed only where that promised a gain, the best other state lies 0.1 meV per Cu lower. That is so slight that parallel spins are shown by convention. The gap depends on the order: in r²SCAN+U and on the same k-points, another state, with opposed spins and no net moment, has a gap that is 0.09 eV wider. The list leaves out further states, from +0.2 up.", "The electrons with a U may settle in several states, and this is the lowest that a search found in this cell."]}}